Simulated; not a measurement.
{"formula": "ZnSe", "space_group": "F-43m", "property": "the optical frequencies, with the atoms that move in each", "method": {"name": "lattice dynamics at Γ, starting from the crystal as relaxed in optB86b-vdW", "program": "VASP 6.6.1", "run_in": "optB86b-vdW", "as_run": ["VASP calculated the vibrations at Γ from displacements in optB86b-vdW, for the relaxed crystal."], "in_general": "The harmonic frequencies at the zone centre of the primitive cell are calculated in the ground state's own method and magnetic order, for a metal or an insulator. They leave out the longitudinal shift, anharmonicity and the rest of the zone, so they can't show that a crystal is stable. Against 15 or more crystals' measurements, r²SCAN's and HSE06's highest frequency was typically 2 or 3% off, more if soft. Our DFT code gives the force constants, or VASP the forces on displaced atoms, from which our own scripts take them. The scripts impose the crystal's symmetry and the acoustic sum rule, and find the modes."}, "notes": ["VASP calculated the vibrations at Γ from displacements in optB86b-vdW, for the relaxed crystal."], "structure": {"cell": {"a": 5.691}, "sites": [["Zn", "4a", 0, 0, 0], ["Se", "4c", 0.25, 0.25, 0.25]], "relaxed_in": "optB86b-vdW", "starting_structure": "a measured one from the Crystallography Open Database"}, "values": {"lowest_optical_vibration_at_Γ_in_cm⁻¹": 202, "highest_vibration_at_Γ_without_the_longitudinal_shift_in_cm⁻¹": 202}, "notes_on_the_results": {"notes": ["Optical vibrations at Γ in cm⁻¹: 202 (×3). Its kinetic energy is 55% Zn and 45% Se. In a polar crystal these are the transverse frequencies.", "Each element's frequency in cm⁻¹, if one of its atoms moved in every primitive cell, all in step, with the other atoms held, as a root mean square over sites and directions: Zn 150 and Se 136. The root mean square of all the frequencies at Γ, with the three acoustic ones as zero, is 143 cm⁻¹."]}, "run_times": {"this_calculation": ["VASP, optB86b-vdW forces in one displaced cell for Γ phonons, 2 runs (2 atoms, 8×8×8 k-mesh): 27 to 34 s each on 16 vCPUs (AMD EPYC)."]}}